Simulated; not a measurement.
{"formula": "Rb4NiAs2", "space_group": "R-3m", "property": "effective masses", "method": {"name": "r²SCAN+rVV10 without spin–orbit coupling or phonons, as the bare bands' conductivity masses, averaged over each edge's carriers at 300 K", "program": "The DFT code and BoltzTraP2 26.3.1", "known_error": "We have no test on magnets or on bands as narrow as its holes', whose masses depend strongly on the functional, and whose real carriers often hop as small polarons."}, "notes": ["A carrier's mass is the harmonic mean over directions.", "The distance to the next band is the least at one k-point, among the states within 0.1 eV of the edge.", "The masses are averaged over magnetic domains.", "The moments are held in their order, which a real crystal may have lost at 300 K. Another order, even of nearly the same energy, can halve or double a heavy mass.", "The remaining notes are on the crystal's structure and ground state.", "Without a U, the gap in r²SCAN+rVV10 of a compound with moments on an open d shell can be several times too narrow.", "r²SCAN+rVV10 can choose the wrong magnetic order, or give one to a crystal that really has none."], "caution": "Some of these results are doubtful; see the notes after them.", "values": {"electron_mass_mₑ": 2.7, "electron_masses_by_direction_mₑ": {"in the ab plane": 2.7, "along c": 2.6}, "electron_density_of_states_mass_mₑ": 2.9, "effective_density_of_conduction_states_at_300_K_per_cm3": 1.2e+20, "distance_to_the_next_conduction_band_of_its_spin_eV": 0.12, "hole_mass_mₑ": 5.2, "hole_masses_by_direction_mₑ": {"in the ab plane": 3.9, "along c": 17}, "hole_density_of_states_mass_mₑ": 7.4, "effective_density_of_valence_states_at_300_K_per_cm3": 5e+20, "distance_to_the_next_valence_band_of_its_spin_eV": 0.05}, "structure": {"cell": {"a": 5.832, "c": 27.352}, "sites": [["Rb", "6c", 0, 0, 0.2094], ["Rb", "6c", 0, 0, 0.3699], ["Ni", "3a", 0, 0, 0], ["As", "6c", 0, 0, 0.0809]], "relaxed_in": "r²SCAN+rVV10", "starting_structure": "a calculated one from the Alexandria database"}, "ground_state": {"method": "r²SCAN+rVV10", "program": "dft", "energy_above_hull_meV_per_atom": 21, "magnetic_order": "antiferromagnetic"}, "notes_on_the_results": {"notes": ["The gap of these bands, 0.86 eV, is well under HSE06's, 1.72, but HSE06 can overstate the gaps of such compounds, so either may be the nearer.", "The magnetic cell is twice as large as the crystal's primitive cell. That folds the bands, so the next band can be the same one, brought from another wavevector.", "The remaining notes are on the crystal's structure and ground state.", "A non-collinear magnetic order, of which none was calculated, is likely to be lower."]}, "run_times": {"this_property": ["r²SCAN+rVV10 single point with band energies, 6 runs (14 atoms, 100 k-points, spin-polarised): from 32 s (bands at 33 k-points) to 3.4 min (bands at 270 k-points) on 16 vCPUs (Intel Xeon), summing to 11 min.", "BoltzTraP2, band interpolation and Boltzmann transport (14 atoms, 16 bands, 496 irreducible k-points): 7 s on 4 vCPUs (AMD EPYC).", "Together these used 3.0 vCPU-hours."]}}